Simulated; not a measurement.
{"film": "amorphous In–Ga–Zn oxide (In:Ga:Zn = 3:1:1)", "defect": "an oxygen vacancy", "series": "Oxygen vacancies in amorphous In–Ga–Zn oxide (In:Ga:Zn = 3:1:1), from site to site", "method": "Plane-wave PAW DFT in our DFT code, at the one k-point (¼, ¼, ¼) and at the film's own fixed lattice. r²SCAN found the structures, with the middle of a smooth cutoff at 330 eV in the searches and then at 540 eV. HSE06, DD-PBE0 and HISS are single points at those structures, at 510 eV. DD-PBE0 has 1/ε∞ = 0.26 of exact exchange, by the film's calculated ε∞, and HISS is a double range-separated hybrid. An even number of electrons was relaxed without spin, and then tested for a lower magnetic state in r²SCAN, but in the hybrids only at saddles with a narrow gap. \"HSE06, relaxed\" is no single point, but has each structure converged again in HSE06. At each charge DFT relaxed starting structures about the site, and for a full shell that stayed there a learned potential proposed more. The lowest form at the site was taken, which needn't be the lowest in the cell. Where hops were searched, it then settled, step by step, into any lower minimum that it reaches with its electrons kept, either over less than 0.2 eV or, if that minimum is no hop away, by a way no higher than its lowest hop. Values are for the settled form unless they say otherwise. A vacancy lies at that O site of the perfect film which is left over when all O are matched to those by the least movement, so it can move while trapped electrons stay on some of the same metals. An ionised one often settles at another site, and its main level then includes that move. Annealing, which wasn't done, would let an ionised one find lower sites and the glass close up further about it, and so raise its levels. A formation energy has the Fermi level at the conduction edge, counts O from ½O₂ and H from ½H₂ at rest, and has Kumagai and Oba's correction for a charge's images. A level (q/q′) is the Fermi level at which those charges tie. Levels are counted from the same method's conduction edge in the perfect cell, with its atoms at rest, so a negative one is in the gap and a positive one in the band. That edge is at Γ, from a 2×2×2 mesh. Electrons that spread over more than a quarter of the atoms are the band's, and give no value. Atoms' shares and charges, lengths and harmonic wavenumbers are r²SCAN's. A free energy adds the ideal gas and three modes for each atom that comes or goes, and no other change in the film's vibrations or edges. To see whether the glass itself had relaxed, each full shell's form was undone, with any missing O put back in the best of up to 25 holes. A form one hop away wasn't, and may include such a gain. It's the end of one of the lowest few hops, and others may end lower. In, Ga and Zn count as bonded to O within 2.65, 2.35 and 2.5 Å, and to H within 2.45, 2.2 and 2.25. A bond to O is broken or made if it passes that by 0.15 Å on both sides. Coordinates are in Å from the O, the vacant site, the H or the middle of two H.", "film's_making": "The film is modelled by 8 cubic, periodic and stoichiometric cells of 168 atoms, with no surface and no hydrogen of their own. A learned potential cooled each from a melt, at 10 K/ps from 1,900 to 700 K, at no pressure. r²SCAN relaxed the cells to zero pressure, though a cube keeps a shear stress of about 1 GPa, and aged them: it put a vacancy (neutral, and +2) or a proton at each O, or a hydride beside each metal atom, relaxed, undid that and relaxed again, and kept any form that was over 0.04 eV lower with no O–O or metal–metal bond. A wider search can still find lower ones. A sputtered or ALD film isn't made so, and its structure may differ.", "known_errors": "At 34 sites r²SCAN's search was repeated with twice the effort and another seed. Of their 60 forms, 49 kept their energy within 0.05 eV. Seven came out lower, by up to 0.4 eV (about 30% of r²SCAN's gap), and four higher, by up to 0.75. Forms in five compositions were relaxed again in cells eight times as large, in r²SCAN at the lower cutoff and with no new search. Some bare vacancies then gave their electrons to the band, and fell by 0.4 to 1.5 eV (30% of r²SCAN's gap or more), so the small cell can hold forms that a film wouldn't. They were all three neutral ones whose filled level lay within 0.3 eV of the conduction edge, three of 13 from there to 0.7, and seven of nine at +1 within 0.6, but none of 13 deeper forms. With electrons kept at the defect, 39 levels moved by 0.05 eV (root mean square; 4% of that gap), and 81 formation energies by 0.06, but 20 others, in which more than five atoms move over 0.5 Å, by 0.18 (15%). At the same structures, 16 r²SCAN levels differed in VASP by 0.04 eV, and 40 formation energies by 0.07 (root mean squares; 3 and 5% of the gap). From each method's conduction edge, 29 levels lay on average 0.57 eV higher in r²SCAN than in the RPA with G₀W₀'s edge, and 0.40 higher in HSE06 (19 and 14% of G₀W₀'s gap). DD-PBE0's and HISS's differed from the RPA's by 2 and 5% of it (root mean squares), though their gaps are 17% wider. Where the ionised vacancy barely stays at its site, how far it settles depends on the search. ", "lab_check": "We found no measured thermodynamic level or formation energy of this defect in an amorphous film, so those and their trends with composition are unchecked. In crystalline ZnO, each method makes the vacancy deep, with no stable +1 charge, as is observed. Its filled level's depth there was 32% (1.0 eV) less than its absorption peak's energy in HSE06, which misses our bar of 0.8 eV, and 9 to 11% less in DD-PBE0 and HISS. With no bar set, 53 neutral vacancies' filled levels in amorphous InGaZnO₄ were compared with the mean optical depths of states in two sorts of transistor, which were put down to vacancies only by comparison with DFT. On average HSE06's were 17 and 31% too shallow, DD-PBE0's 36 and 13% too deep, and HISS's within 15%. HSE06's gap of amorphous InGaZnO₄ is 21% under measured ones, and DD-PBE0's and HISS's are 8 to 9% over.", "cell": {"atoms": "In42 Ga14 Zn14 O98", "side_Å": 12.91, "film's_density_g/cm³": 6.27}, "site": "cell 7, site 115 (In2GaZn), an O that was chosen at random, apart from its cell's others", "that_O_in_the_perfect_film": {"its_metals_(and_how_many_O_each_has)": "Ga at 1.80 Å (4 O), In at 2.14 Å (6 O), In at 2.16 Å (6 O), Zn at 2.23 Å (5 O)", "Bader_charge_e": -1.32, "electron's_potential_energy_over_the_mean_at_O_eV": -0.09, "atoms_within_3.5_Å_xyz": "O 0.00 0.00 0.00; Ga -0.86 -1.53 -0.41; In 1.01 1.25 1.42; In 1.35 -0.04 -1.68; Zn -1.27 1.68 -0.75; O -0.05 -1.57 -2.15; O 2.57 1.00 -0.20; O -0.04 1.61 -2.27; O -2.59 0.96 0.44; O 0.17 2.79 0.24; O -0.48 0.58 2.73; O -0.49 -3.04 0.52; O -2.55 -1.45 -1.08; Ga -2.22 0.48 2.19; O 2.32 -2.17 -0.52; O 2.17 -0.21 2.42"}, "cell's_gap_eV": {"r²SCAN": 1.14, "HSE06": 2.19, "DD-PBE0": 2.97, "HISS": 3.07, "HSE06, relaxed": 2.24}, "calculated_static_permittivity_in_the_correction": 13.9, "charges": [{"charge": "+2", "starting_structures": "22, of which 22 went to another place or bonding", "has_settled_at_another_O_site": {"its_metals_(and_how_many_O_each_has)": "Ga at 1.94 Å (5 O), In at 2.06 Å (6 O), In at 2.12 Å (6 O)", "Bader_charge_e": -1.3, "electron's_potential_energy_over_the_mean_at_O_eV": 0.56}, "from_the_chosen_site_Å": 6.54, "film's_change": {"furthest_move": "O by 2.73 Å", "move_over_0.5_Å": "8 O and 1 In", "bonds_broken": "8 In–O, 5 Ga–O and 1 Zn–O", "bonds_made": "8 In–O, 3 Ga–O and 2 Zn–O"}, "atoms_within_3.5_Å_xyz": "O 1.30 -0.62 1.35; Ga -1.11 1.66 -0.69; In 2.05 0.91 0.15; In -1.06 -1.70 -1.04; O -1.54 0.19 -1.71; O -1.32 1.60 1.14; O 0.66 2.17 -0.83; O -2.35 -1.59 0.72; O -0.07 -3.17 0.16; In -2.52 0.14 1.94; O 2.95 -0.30 -1.42; O 0.25 -1.90 -2.71; Zn 0.00 2.54 2.15; O 1.85 2.10 1.94", "formation_energy_eV": {"r²SCAN": 1.51, "HSE06": 1.51, "DD-PBE0": 2.19, "HISS": 2.29, "HSE06, relaxed": 1.58}, "of_which_the_images'_correction_in_r²SCAN_eV": 0.27}, {"charge": "+1", "starting_structures": "4, of which 2 gave electrons to the conduction band", "trapped_electrons": {"of_the_highest_filled_level": "Ga with 3 O has 29% (and gains 0.48 e)"}, "film's_change": {"furthest_move": "In by 0.75 Å", "move_over_0.5_Å": "1 In and 1 O", "bonds_broken": "2 In–O", "bonds_made": "1 In–O"}, "trapped_electrons'_Kohn–Sham_level_eV": {"r²SCAN": -0.33, "HSE06": -0.77, "DD-PBE0": -1.49, "HISS": -1.32}, "formation_energy_eV": {"r²SCAN": 3.56, "HSE06": 3.58, "DD-PBE0": 3.96, "HISS": 4.45}, "of_which_the_images'_correction_in_r²SCAN_eV": 0.08}, {"charge": "0", "starting_structures": "39, of which 9 gave electrons to the conduction band", "trapped_electrons": {"of_the_highest_filled_level": "Ga with 3 O has 27% (and gains 0.84 e), In with 4 O has 5% (and gains 0.18 e)", "closest_of_those_metals": "Ga–In at 2.80 Å, against 2.95 in the perfect film"}, "film's_change": {"furthest_move": "In by 0.73 Å", "move_over_0.5_Å": "1 In and 1 O", "bonds_broken": "2 In–O", "bonds_made": "1 In–O"}, "atoms_within_3.5_Å_xyz": "Ga -0.68 -1.24 -0.28; In 0.95 1.22 1.34; In 1.33 0.01 -1.77; Zn -1.51 1.86 -0.97; O -0.02 -1.51 -2.16; O 2.43 1.02 -0.24; O -0.51 0.44 2.57; O 0.05 2.73 0.17; O -2.58 1.01 0.39; O -0.14 1.58 -2.32; O -2.43 -1.34 -0.98; O -0.52 -2.98 0.46; Ga -2.28 0.50 2.14; O 2.16 -0.21 2.34; O 2.32 -2.24 -0.54", "trapped_electrons'_Kohn–Sham_level_eV": {"r²SCAN": -0.22, "HSE06": -0.65, "DD-PBE0": -1.35, "HISS": -1.07, "HSE06, relaxed": -0.77}, "formation_energy_eV": {"r²SCAN": 3.7, "HSE06": 3.52, "DD-PBE0": 3.57, "HISS": 4.07, "HSE06, relaxed": 3.53}}], "level_(+2/0)_from_the_conduction_edge_eV": {"r²SCAN": 1.1, "HSE06": 1.01, "DD-PBE0": 0.69, "HISS": 0.89, "HSE06, relaxed": 0.97}, "stable_charge_at_the_conduction_edge,_before_any_hop": {"r²SCAN": "+2", "HSE06": "+2", "DD-PBE0": "+2", "HISS": "+2", "HSE06, relaxed": "+2"}, "those_methods_agree_on_it": true, "levels_with_every_charge_at_the_chosen_site_eV": {"(+1/0)": {"r²SCAN": 0.14, "HSE06": -0.06, "DD-PBE0": -0.39, "HISS": -0.37}}, "notes": ["At charge +2, the film doesn't go back once the defect is undone, but in r²SCAN stays 0.10 eV over where it began.", "At charge +1, in r²SCAN, the highest filled level lies over the conduction edge or within 0.6 eV of it, so in a larger cell the band may take its electrons.", "At charge +1, relaxing in HSE06 led to another structure, with a move of 0.9 Å, so that has no value.", "At charge 0, in r²SCAN, the highest filled level lies over the conduction edge or within 0.3 eV of it, so in a larger cell the band may take its electrons.", "At charge 0, r²SCAN's search found a way under 0.2 eV high on which it gives electrons to the conduction band."], "note_on_the_runs": "A run of rough relaxations has up to four, with the time of all and the steps of the longest.", "run_times": ["rough r²SCAN relaxations of a search, in our DFT code, 36 runs (167 to 168 atoms): 50 to 828 s each on 8 vCPUs (AMD EPYC, Intel Xeon).", "relaxations with a learned potential, and not DFT (167 atoms): 7 s on one shared H100.", "r²SCAN relaxation and single point, in our DFT code, 5 runs (167 to 168 atoms): 272 to 722 s each on 8 vCPUs (AMD EPYC, Intel Xeon).", "single points in HSE06, DD-PBE0, HISS, with the search for lower states, in our DFT code (167 atoms): 55 s on one H100.", "HSE06 relaxation and single point, in our DFT code (167 atoms): 27 s on one H100.", "rough r²SCAN relaxations of a search, in our DFT code, 8 runs (167 to 168 atoms): 177 to 2,527 s each on 4 vCPUs (AMD EPYC, Intel Xeon).", "single points in HSE06, DD-PBE0, HISS, with the search for lower states, in our DFT code, 3 runs (167 to 168 atoms): 40 to 94 s each on one H200.", "HSE06 relaxation and single point, in our DFT code, 3 runs (167 to 168 atoms): 21 to 57 s each on one H200.", "the molecule O₂ in each method, in our DFT code (2 atoms): 46 s on one H200.", "r²SCAN force constants by finite differences, in our DFT code (168 atoms): 234 s on 8 vCPUs (AMD EPYC).", "r²SCAN relaxation and single point, in our DFT code (168 atoms): 13 s on one H200.", "single points in r²SCAN, HSE06, DD-PBE0, HISS, with the search for lower states, in our DFT code (168 atoms): 127 s on one H200.", "single points in HSE06, with the search for lower states, in our DFT code (168 atoms): 43 s on one H200."]}